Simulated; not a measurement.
{"material": "amorphous Ge₂₀Sb₁₄Se₆₆", "nominal_atomic_percent": {"Ge": 20.0, "Sb": 14.0, "Se": 66.0}, "how_its_cells_were_made": "A learned potential (a NEP) cooled 6 melts of about 100 atoms (starting temperature 1200 K) at 0.7 K/ps, under 0.3 GPa, and another, PET-MAD, annealed them. VASP, in r²SCAN+rVV10 without spin, then relaxed each glass's atoms and volume at 0 K. The melts were cooled under a load, which was chosen to bring six trial glasses near their measured densities. So fast a quench leaves more disorder than a real glass has, and the composition may really crystallise or unmix.", "cells": 6, "density": {"method": "The volume that VASP's r²SCAN+rVV10 gave after the learned potential's quench.", "known_error": "It was about 4% under the measured density in 32 chalcogenide glasses and films.", "g_per_cm3": 4.49}, "thermal_conductivity": {"method": "Calculated by the harmonic theory of Allen and Feldman, in r²SCAN+rVV10 without spin, by our plane-wave PAW DFT code. That relaxed each cell's atoms again at its volume, to 0.003 eV/Å, and found its force constants by perturbation theory, at 300 eV and Γ. They were interpolated to 4×4×4 wavevectors, with the long-ranged forces of the Born charges. Those forces are left out in cell 3, where the filled and empty levels at that k-point, which may be a defect's, lie within 0.5 eV, and the levels there are smeared by 0.05 eV. A mode's diffusivity sums its couplings to the others by the heat flux, and we gave that sum's delta function a Gaussian's standard deviation of 0.37 to 0.39 meV, which is four spacings of the lower half of the modes. The modes have Bose–Einstein statistics, and the structure is frozen at every temperature. Anharmonicity, the long free paths of sound waves, any electrons' heat and a film's interfaces are left out.", "known_error": "It usually reads low, and it failed its check on changes. For about 35 chalcogenide glasses and films at room temperature, it gave a median of about 0.75 of the measured value, and 0.6 to 1.15 for eight in ten. Most bulk selenides read about 0.7, as did Ge₂Sb₂Te₅, the best-measured film, while one laboratory's films and two Te-rich glasses mostly read high. It followed the changes among bulk Ge–Ga–Se glasses, but among like tellurides it did worse than assuming none. Other temperatures are unchecked, and many such glasses soften or crystallise below 600 K.", "numerical_tests": "In tests on about ten chalcogenide cells, another k-point moved the value at 300 K by up to 4%, and the recommended 500 eV by about 1% at most. Leaving out the Born charges' forces lowered it by 2 to 6%. VASP's force constants, with our own sum, gave 7% more in one cell. Twice the atoms moved GeSe₂'s by −1 ± 3%.", "cautions": ["Some of these results are doubtful; see the notes after them."], "at_300_k_w_per_m_k": 0.142, "its_standard_error_over_the_cells": 0.005, "by_cell_at_300_k_w_per_m_k": {"1": 0.129, "2": 0.15, "3": 0.144, "4": 0.144, "5": 0.158, "6": 0.124}, "thermal_diffusivity_at_300_k_mm2_per_s": 0.111, "by_temperature_w_per_m_k": {"100 K": 0.127, "150 K": 0.135, "200 K": 0.139, "250 K": 0.14, "300 K": 0.142, "400 K": 0.143, "500 K": 0.143, "600 K": 0.143}, "notes_on_the_results": {"cautions": ["In cell 1, some interpolated modes away from Γ are imaginary, and are left out."]}}, "minimum_thermal_conductivity": {"method": "Cahill and Pohl's formula, for comparison, with the speeds of sound from Voigt's averages of VASP's r²SCAN+rVV10 elastic constants. For those a learned potential proposed how the ions follow a strain.", "known_error": "It reads high. For about 35 chalcogenides, the value at 300 K was a median 1.3 times the measured one, and 1.1 to 2.1 for eight in ten. Such cells' Young's moduli average about 14% under the measured ones, so the speeds are probably a little low.", "longitudinal_and_transverse_speeds_km_per_s": [2.16, 1.15], "at_300_k_w_per_m_k": 0.25, "at_high_temperature_w_per_m_k": 0.25}, "thermodynamics": {"method": "Our harmonic sums over the same r²SCAN+rVV10 modes of our DFT code, at constant volume.", "known_error": "They weren't checked against measurements. They leave out anharmonicity, expansion, the glass transition and the configurational entropy.", "heat_capacity_j_per_g_k": {"100 K": 0.208, "150 K": 0.247, "200 K": 0.266, "250 K": 0.277, "300 K": 0.283, "400 K": 0.289, "500 K": 0.292, "600 K": 0.294}, "vibrational_entropy_at_300_k_j_per_k_and_mole_of_atoms": 41.8, "zero_point_energy_mev_per_atom": 26.5}, "vibrations": {"method": "Our sums over the same harmonic r²SCAN+rVV10 modes and Allen–Feldman diffusivities of our DFT code, with the cells pooled. A participation ratio is 1 where all atoms share a mode's energy equally.", "known_error": "They weren't checked against measurements. In four cells of various glasses, VASP's wavenumbers agreed within about 5 cm⁻¹ (root mean square). So small a cell describes the lowest band poorly, and overstates a localised mode's participation ratio.", "columns": ["per cent of the modes", "their mean diffusivity in mm²/s", "per cent of the conductivity at 300 K", "their mean participation ratio at Γ", "per cent of the infrared intensity at Γ, by the Born charges of cells 1, 2, 4, 5 and 6"], "by_wavenumber_per_cm": {"0 to 20": [3.0, 0.442, 12.6, 0.4, 0.2], "20 to 40": [9.1, 0.287, 24.6, 0.46, 0.9], "40 to 60": [10.5, 0.198, 19.6, 0.46, 1.5], "60 to 80": [11.0, 0.149, 15.4, 0.44, 2.9], "80 to 100": [10.6, 0.109, 10.8, 0.41, 4.0], "100 to 120": [7.6, 0.07, 4.9, 0.34, 4.1], "120 to 140": [4.9, 0.037, 1.7, 0.24, 2.2], "140 to 160": [1.9, 0.023, 0.4, 0.14, 2.7], "160 to 180": [2.2, 0.036, 0.7, 0.09, 10.4], "180 to 200": [7.7, 0.036, 2.5, 0.18, 14.0], "200 to 220": [7.8, 0.026, 1.7, 0.15, 8.1], "220 to 240": [3.9, 0.011, 0.4, 0.07, 5.6], "240 to 260": [3.7, 0.029, 0.9, 0.11, 13.7], "260 to 280": [6.1, 0.036, 1.8, 0.15, 14.3], "280 to 300": [5.7, 0.025, 1.2, 0.12, 8.2], "300 to 320": [4.2, 0.025, 0.8, 0.1, 7.1], "320 to 340": [0.2, 0.008, 0.0, 0.07, 0.2]}}, "dielectric_response": {"method": "Perturbation theory in r²SCAN+rVV10 by our DFT code, on one shifted k-point, with the ions' part from the harmonic modes at Γ. One soft mode can dominate that part in a cell, so these are medians over cells 1, 2, 4, 5 and 6.", "known_error": "These weren't checked against measurements, and defect levels in a quenched cell's gap can inflate them. In 99 chalcogenide cells the electronic constant was a median 6% above that of a method in VASP, and the static one 9%.", "electronic_dielectric_constant": 6.93, "static_dielectric_constant": 11.9, "mean_born_charges_e": {"Ge": 2.43, "Sb": 2.7, "Se": -1.31}}, "run_times": ["r²SCAN+rVV10 relaxation, perturbation theory with a field and Allen–Feldman sums in our DFT code, 5 runs (100 atoms): 1,031 to 1,204 s each on 16 vCPUs (AMD EPYC).", "r²SCAN+rVV10 relaxation, perturbation theory and Allen–Feldman sums in our DFT code (100 atoms): 1,064 s on 16 vCPUs (AMD EPYC)."]}